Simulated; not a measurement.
{"formula": "Cs2AgAuBr2Cl4", "space_group": "I4/mmm", "property": "band gap", "method": {"name": "HSE06, without phonons or spin–orbit coupling, but for the values that name the coupling", "program": "dft", "known_error": "In our one test on a compound with trivalent Cu, Ag or Au, the mixed-valent AgO, HSE06's gap was a few tenths of an eV narrower than the measured one, though it often overstates other metals' gaps between d levels."}, "notes": ["HSE06's band edges were sought on its k-mesh, at points where the ground state's bands lie at or near their edges, and where its own levels pointed to a narrower gap. So a place that symmetry doesn't fix is usually taken from those bands, and is only rough.", "The change that spin–orbit coupling makes to the gap is from HSE06 made self-consistent with it.", "Coordinates of k are in the reciprocal axes of the conventional cell."], "values": {"band_gap_eV": 0.99, "gap_type": "indirect", "valence_top_at": "near k = (0.28, 0, 0)", "conduction_bottom_at": "near k = (0.5, 0, 0)", "least_direct_gap_eV": 1.1, "least_direct_gap_at": "near k = (0.44, 0, 0)", "band_gap_with_spin_orbit_eV": 1.03, "least_direct_gap_with_spin_orbit_eV": 1.15}, "structure": {"cell": {"a": 7.281, "c": 11.35}, "sites": [["Cs", "4d", 0, 0.5, 0.25], ["Ag", "2a", 0, 0, 0], ["Au", "2b", 0, 0, 0.5], ["Br", "4e", 0, 0, 0.2215], ["Cl", "8h", 0.2718, 0.2718, 0]], "relaxed_in": "r²SCAN+rVV10", "starting_structure": "a calculated one from the Open Quantum Materials Database"}, "ground_state": {"method": "r²SCAN+rVV10", "program": "dft", "energy_above_hull_meV_per_atom": 13, "band_gap_eV": 0.47, "band_gap_with_spin_orbit_eV": 0.49, "magnetic_order": "none"}, "notes_on_the_results": {"notes": ["At their nearest, the two edges' k-points lie 0.19 Å⁻¹ apart.", "In hindsight, the test on AgO probably shows no error of HSE06's."]}, "run_times": {"this_property": ["HSE06 single point with band energies, 2 runs (10 atoms): 19 s (16 k-points, bands at 2 k-points) and 54 s (75 k-points, bands at 5 k-points) on 16 vCPUs (Intel Xeon).", "HSE06 single point (10 atoms, 75 k-points): 26 s on 16 vCPUs (Intel Xeon).", "HSE06+SOC single point with band energies (10 atoms, 16 k-points, bands at 2 k-points): 1.8 min on 16 vCPUs (Intel Xeon).", "Together these used 54 vCPU-minutes."]}}